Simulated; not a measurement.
{"formula": "Rb3Bi2PuTe6", "space_group": "C2/m", "property": "refractive index and optical absorption", "method": {"name": "r²SCAN+rVV10 by independent particles, moved to HSE06's gap, without excitons, local fields, phonons or spin–orbit coupling", "program": "dft", "known_error": "We have no test on magnets, and in our tests on 54 other crystals with direct gaps over 1.2 eV, it missed the refractive index measured below the gap by 3% on average."}, "notes": ["Spin–orbit coupling, which is left out, splits a partly filled f shell, and may change the gap and this spectrum markedly.", "The onsets share the error of HSE06's gap. We have no test on such magnets, and in our tests on four magnetic dioxides of actinides HSE06 missed the measured gap by 0.3 eV on average.", "The remaining notes are on the crystal's structure and ground state.", "A partly filled 5f shell has several states in r²SCAN, and a calculation can end in one that is up to 0.1 eV per atom above the lowest, with another gap and another ranking of the magnetic orders.", "The ground state's band edges weren't searched for again with spin–orbit coupling, so its gap with that may be too wide. The ground state's two gaps alone don't show whether spin–orbit coupling has inverted the bands.", "With moments on an open 5f shell, the gap in r²SCAN+rVV10 was typically one to two thirds of HSE06's in our tests, both without spin–orbit coupling, which may narrow them.", "With spin–orbit coupling a gap in r²SCAN+rVV10 is usually too narrow, unless the bands are inverted, so it needn't be nearer the real one than the gap without.", "r²SCAN+rVV10 can choose the wrong magnetic order, or give one to a crystal that really has none."], "caution": "Some of these results are doubtful; see the notes after them.", "values": {"refractive_index_at_long_wavelengths": 2.69, "electronic_permittivity": 7.24, "refractive_index_at_589_nm": 2.96, "refractive_index_at_589_nm_by_polarisation": {"perpendicular to the ab plane": 2.71, "along b": 3.06, "along a": 3.08}, "birefringence_at_long_wavelengths": 0.25, "birefringence_at_589_nm": 0.37, "abbe_number": null, "onset_of_direct_absorption_at_1_per_μm_eV": 2.85, "onset_above_band_gap_eV": 0.58, "onset_of_direct_absorption_at_10_per_μm_eV": 3.21, "direct_absorption_at_589_nm_per_μm": 0, "efficiency_of_an_ideal_solar_cell_0.5_μm_thick_by_direct_absorption_percent": 7.1}, "structure": {"cell": {"a": 7.946, "b": 13.751, "c": 8.85, "beta": 107.5}, "sites": [["Rb", "2a", 0, 0, 0], ["Rb", "4g", 0, 0.3327, 0], ["Bi", "4h", 0, 0.1668, 0.5], ["Pu", "2d", 0, 0.5, 0.5], ["Te", "4i", 0.2338, 0, 0.7063], ["Te", "8j", 0.2355, 0.333, 0.7043]], "relaxed_in": "r²SCAN+rVV10", "starting_structure": "a calculated one from the Alexandria database"}, "ground_state": {"method": "r²SCAN+rVV10", "program": "dft", "energy_above_hull_meV_per_atom": 2, "magnetic_order": "antiferromagnetic", "kind_of_order_is_decided_in_this_method": false}, "notes_on_the_results": {"notes": ["Every transition is moved up by 1.26 eV, which makes the least direct gap 2.27 eV, as in HSE06. That is also its band gap, to within 0.02 eV.", "The transition across r²SCAN+rVV10's least direct gap is forbidden or nearly so: its Kane energy 2|p|²/m is under 0.01 eV. The first transition at that point whose mean Kane energy is 1 eV or more lies 1.12 eV higher.", "Direct absorption that is under 1 per μm, but can still matter in a thick piece, begins at the least direct gap of 2.27 eV.", "Some polarisation reaches 1 per μm at 2.65 eV, and at 3.12 eV all of them do, a spread of 0.47 eV. The first polarisation lies along b and the last nearly perpendicular to the ab plane, 90° apart. In between, the strongest absorption falls back to 0.30 per μm, at 2.78 eV.", "Up to 9 eV, the mean ε₂, smoothed by 0.1 eV, has peaks of 19 at 4.3 eV and 5.1 at 7.3 eV.", "The mean index rises by 0.2467 from 656 to 486 nm, for an Abbe number of 7.9, which doesn't count, since the crystal absorbs at or near those wavelengths.", "Sunlight (AM1.5G) offers 9.6 mA/cm² above the band gap of 2.26 eV, of which a film 500 nm thick on a mirror, with no reflection at its front, absorbs 4.0. With only the radiative loss of a perfect absorber with that gap, a film's efficiency would be 7.1%. That is as uncertain as the absorption near the edge.", "The shift exceeds the gap that it corrects, so the strength of the absorption near the edge is uncertain. Where that absorption is strong, the index is uncertain too, even at long wavelengths. In a magnet one shift for all transitions is crude, and those within an ion's own shell, which colour many such crystals, are missing. With Bi and Pu, spin–orbit coupling could lower the edge by anything from almost nothing to about 1.2 eV, and no value from this spectrum is corrected for that. If p, d or f levels of Bi, Pu and Te form a band edge, spin–orbit coupling mixes them, which can brighten a weak or forbidden transition, though not one that parity forbids, and can shrink the spread between polarisations. r²SCAN+rVV10 misplaces the f levels of Pu, so the transitions from or to them are unreliable.", "The remaining notes are on the crystal's structure and ground state.", "The ground state's moments on plutonium are the spins alone, without the orbital moments that spin–orbit coupling brings. The real moments on plutonium, and their order, may be quite different, or they may vanish.", "The magnetic order is undecided, since the orders that were compared may have ended in different structures or states."]}, "run_times": {"this_property": ["HSE06 single point with band energies, 2 runs (24 atoms, 6 k-points, bands at 8 k-points, spin-polarised): 15 to 28 min each on 32 vCPUs (Intel Xeon).", "PBEsol+U single point, 2 runs (24 atoms, 4 k-points, spin-polarised): 52 to 70 s each on 4 vCPUs (Intel Xeon).", "PBEsol+U single point (24 atoms, 4 k-points, spin-polarised): 1.9 min on 16 vCPUs (Intel Xeon).", "PBEsol+U search for the lowest filling of the orbitals (24 atoms, 4 k-points, spin-polarised, light settings): 13 min on 4 vCPUs (Intel Xeon).", "r²SCAN+rVV10 single point with independent-particle optics (24 atoms, 80 k-points, 178 empty bands, k·p interpolation between the k-points, spin-polarised): 63 min on 32 vCPUs (Intel Xeon).", "r²SCAN+rVV10 single point with independent-particle optics (24 atoms, 80 k-points, 1 k-point for the optics, 66 empty bands, spin-polarised): 8.8 min on 16 vCPUs (Intel Xeon).", "Together these used 60 vCPU-hours."]}}